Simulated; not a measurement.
{"formula": "ScHf3Zn8", "space_group": "P3m1", "property": "relaxed structure and formation energy", "method": {"name": "r²SCAN", "program": "dft", "known_error": "On alloys and other crystals with few anions or none in our tests, it missed measured formation enthalpies by 0.05 eV per atom and volumes by 1.5% on average. Its competing phases and elements may have used any of our builds. Put on one zero, their energies agreed within 0.13 meV per atom in nine of ten, but about one magnetic run in fifty ended in another state."}, "notes": ["A learned potential took the relaxation's first steps, and DFT finished it. No distortion of lower symmetry was looked for, except any that an order of spins or orbitals brings, so the crystal may be unstable against one.", "The values with spin–orbit coupling rest on a further run, with no atom moved and the spins started along c. All the others leave it out.", "The hull is built from a list of measured and predicted phases of these elements, in the same method. Most of those were relaxed by a learned potential and then loosely by DFT, which in a few left the potential's cell as it was.", "In our tests the cohesive energies of 22 transition metals missed by 0.4 eV per atom on average, and a compound carries its elements' errors in proportion.", "The states at the Fermi level are averaged over about 0.1 eV.", "A label such as Hf1 counts that element's sites, in the structure's order.", "The formation energy is relative to hcp Sc (ferromagnetic in r²SCAN, unlike the real metal; the moments lower that metal by about 40 meV per Sc atom), hcp Hf and hcp Zn.", "Our list of phases has no other structure of this formula, so none was compared.", "r²SCAN can give a metal moments that are too large, or that the real one lacks, and can choose the wrong order."], "caution": "Some of these results are doubtful; see the notes after them.", "values": {"formation_energy_eV_per_atom": -0.292, "energy_above_hull_meV_per_atom": 26, "cohesive_energy_eV_per_atom": 3.2, "band_gap_eV": 0.0, "states_at_fermi_level_per_eV_per_atom": 0.62, "unenhanced_sommerfeld_coefficient_mJ_per_K2_per_mol_of_atoms": 1.45, "density_g_per_cm3": 9.41, "volume_Å3_per_atom": 16.23, "magnetic_order": "ferromagnetic", "kind_of_order_is_decided_in_this_method": false, "net_moment_μB_per_formula_unit": 3.7, "formation_energy_with_spin_orbit_eV_per_atom": -0.291, "band_gap_with_spin_orbit_eV": 0.0, "states_at_fermi_level_with_spin_orbit_per_eV_per_atom": 0.61, "dimensions_of_bonding": 3, "is_polar": true, "nearest_neighbours_Å": {"Zn–Zn": 2.52, "Hf–Zn": 2.97, "Sc–Zn": 3.02}, "neighbours": {"Sc": "12 Zn (9 at 3.02 and 3 at 3.05 Å) and 4 Hf (1 at 3.13 and 3 at 3.20 Å)", "Hf1": "12 Zn (3 at 2.97 and 9 at 3.04 Å), 1 Sc at 3.13 Å and 3 Hf at 3.18 Å", "Hf2": "12 Zn (3 at 3.01, 6 at 3.02 and 3 at 3.05 Å) and 4 Hf (1 at 3.04 and 3 at 3.18 Å)", "Hf3": "12 Zn (6 at 3.00, 3 at 3.04 and 3 at 3.05 Å), 1 Hf at 3.04 Å and 3 Sc at 3.20 Å", "Zn1": "6 Zn (3 at 2.59 and 3 at 2.60 Å) and 6 Hf (3 at 3.04 and 3 at 3.05 Å) [icosahedron]", "Zn2": "6 Zn (3 at 2.59 and 3 at 2.60 Å), 3 Sc at 3.05 Å and 3 Hf at 3.05 Å [icosahedron]", "Zn3": "6 Zn at 2.52 to 2.67 Å, 4 Hf (1 at 3.01 and 3 at 3.04 Å) and 2 Sc at 3.02 Å [icosahedron]", "Zn4": "6 Zn at 2.53 to 2.66 Å, 5 Hf (1 at 2.97, 2 at 3.00 and 2 at 3.02 Å) and 1 Sc at 3.02 Å [icosahedron]"}, "lowest_mixture_of_other_formulas": [{"formula": "HfZn2", "space_group": "Fd-3m", "share_of_atoms": 0.75, "formation_energy_eV_per_atom": -0.288, "structure_is_from": "the Materials Project"}, {"formula": "ScZn2", "space_group": "P6/mmm", "share_of_atoms": 0.25, "formation_energy_eV_per_atom": -0.407, "structure_is_by_analogy": true}], "energy_above_that_mixture_meV_per_atom": 26}, "structure": {"cell": {"a": 5.189, "c": 8.353}, "sites": [["Sc", "1a", 0, 0, 0], ["Hf", "1a", 0, 0, 0.3742], ["Hf", "1b", "1/3", "2/3", 0.5001], ["Hf", "1b", "1/3", "2/3", 0.8645], ["Zn", "1c", "2/3", "1/3", 0.4331], ["Zn", "1c", "2/3", "1/3", 0.9335], ["Zn", "3d", 0.495, 0.505, 0.1847], ["Zn", "3d", 0.8376, 0.1624, 0.684]], "relaxed_in": "r²SCAN", "before_relaxation": {"source": "a calculated one from the Alexandria database", "space_group": "P3m1", "cell": {"a": 5.239, "c": 8.39}, "sites": [["Sc", "1a", 0, 0, 0], ["Hf", "1a", 0, 0, 0.3767], ["Hf", "1b", "1/3", "2/3", 0.5045], ["Hf", "1b", "1/3", "2/3", 0.8692], ["Zn", "1c", "2/3", "1/3", 0.4368], ["Zn", "1c", "2/3", "1/3", 0.9361], ["Zn", "3d", 0.4943, 0.5057, 0.1887], ["Zn", "3d", 0.8382, 0.1618, 0.6863]]}}, "notes_on_the_results": {"notes": ["The magnetic order is undecided, since the lowest states are too close to rank with confidence."]}, "run_times": {"relaxation_and_ground_state": ["The learned potential PET-MAD, first guess at the structure, which DFT may not use (12 atoms): 11 s on 4 vCPUs (Intel Xeon).", "r²SCAN single point, 11 runs (12 atoms): from 17 s (240 k-points, light settings) to 77 s (240 k-points, spin-polarised, light settings) on 4 vCPUs (AMD EPYC), summing to 8.2 min.", "r²SCAN single point, 27 runs (spin-polarised): from 24 s (24 atoms, 144 k-points, light settings) to 3.7 min (24 atoms, 120 k-points, light settings) on 16 vCPUs (AMD EPYC), summing to 24 min.", "r²SCAN relaxation, 2 runs (spin-polarised): 22 s (12 atoms, 243 k-points, 5 steps) and 76 s (24 atoms, 288 k-points, 4 steps) on 16 vCPUs (AMD EPYC).", "r²SCAN single point with band energies (12 atoms, 576 k-points, bands at 173 k-points, spin-polarised): 45 s on 16 vCPUs (AMD EPYC).", "r²SCAN single point with density of states (12 atoms, 144 k-points, 1,152-point k-mesh for the density of states, spin-polarised): 31 s on 16 vCPUs (Intel Xeon).", "r²SCAN+SOC single point with density of states (12 atoms, 144 k-points, 1,152-point k-mesh for the density of states): 70 s on 16 vCPUs (AMD EPYC).", "Together these used 8.1 vCPU-hours."]}}